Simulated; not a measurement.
{"formula": "Ti6CO2", "space_group": "Pnnm", "property": "optical response and colour of a metal", "method": {"name": "r²SCAN", "program": "dft", "known_error": "In our tests on 21 metals, its reflectance near 633 nm missed the measured one by 4 percentage points in the median, but by 19 to 28 in copper, TiN and AuAl₂, and in an earlier test by 38 in VN."}, "notes": ["The spectrum is that of independent particles, without local fields or spin–orbit coupling. The free electrons' damping isn't calculated, but taken as 0.1 eV. The transitions between bands are smeared by 0.1 eV, and their lifetimes, which would smooth peaks and dips, are left out.", "A reflectance is a flat surface's at normal incidence, and the colour is that of its mirror reflection in daylight. They and ε are means over polarisations. The film is free-standing and has that mean ε, and the sunlight is AM1.5G. The sphere is far smaller than the wavelength, and a value for a range is a mean over photon energy. The dip is the lowest clear local minimum from 390 to 750 nm, and its place is only rough.", "The lowest plasmon is taken as the first energy at which ε₁ rises through zero with an ε₂ under 2, or under 5 if that zero is sharp. The strongest peak of energy loss can lie far higher. Over 8 eV ε₁ often grazes zero, so the plasmon can be many eV wide, and another zero could have counted. Its energy hasn't been tested against measurement."], "structure": {"cell": {"a": 4.769, "b": 5.206, "c": 8.977}, "sites": [["Ti", "4g", 0.2527, 0.33, 0], ["Ti", "8h", 0.2474, 0.3319, 0.333], ["C", "2a", 0, 0, 0], ["O", "4f", 0, 0.5, 0.1632]], "relaxed_in": "r²SCAN", "starting_structure": "a calculated one from the Alexandria database"}, "values": {"unscreened_plasma_energy_of_free_electrons_eV": 2.17, "least_unscreened_plasma_energy_over_polarisations_eV": 1.75, "polarisation_of_plasmon_and_onset": "along b", "lowest_plasmon_eV": 15.31, "interband_onset_eV": null, "reflectance_percent": {"450 nm": 47, "550 nm": 49, "633 nm": 48, "650 nm": 49}, "permittivity_at_633_nm": {"ε1": 4.3, "ε2": 18}, "dip_in_reflectance": {"wavelength_nm": 400, "reflectance_percent": 45}, "interband_ε2": {"0.5 eV": 55, "0.75 eV": 33, "1 eV": 32, "1.25 eV": 27, "1.5 eV": 22, "2 eV": 18, "3 eV": 14, "5 eV": 7.1}, "colour_CIELAB": {"L*": 75, "a*": -1, "b*": 2, "C*": 2}, "sunlight_absorbed_by_an_opaque_piece_percent": 47, "daylight_through_a_10_nm_film_percent": 25, "width_of_hyperbolic_range_eV": 0.0, "absorption_of_a_small_sphere_in_water_um2_per_um3": {"400 to 700 nm": 14, "700 to 1350 nm": 5.4}, "mean_interband_ε2_from_800_to_2500_nm": 32}, "ground_state": {"method": "r²SCAN", "program": "dft", "energy_above_hull_meV_per_atom": 30, "magnetic_order": "none"}, "notes_on_the_results": {"notes": ["The free electrons' plasma energy is 2.17 eV (2.3 along a, 2.4 along b and 1.8 along c). The plasmon is given for light polarised along b, where the crystal conducts best. That polarisation's ε₁ first rises through zero at 0.63 eV, but with an ε₂ of 34 that is too damped to count as a plasmon. The lowest zero that is sharp, or has little loss, is the plasmon at 15.31 eV.", "For light polarised along b, the ε₂ of the transitions between bands is already over 1 at 0.3 eV, the lowest energy that is looked at, so no onset is given. A clear window, in which it stays under 1 just above the plasmon, is looked for only where the plasmon lies under 5 eV.", "At 633 nm, depending on the polarisation, it reflects 46% along a, 49% along b and 50% along c, a contrast of 5 points by the unrounded values.", "The absorption of a small sphere of it in water has no strong, clear peak between 0.5 and 5 eV, but rises to 75 μm² per μm³ by 5 eV. The sphere's plasmon needs ε₁ near −3.5 and a small ε₂.", "From 0.3 eV, the lowest energy that is looked at, to 0.82 eV, ε₁ is negative for one polarisation and positive for another, and that is the widest of several such stretches. But to count as hyperbolic it has to be larger in size than ε₂ in both, and no such range is 0.05 eV wide. Within that stretch it comes nearest at 0.74 eV, where ε is −7.3 + 38i along a, 4.9 + 30i along b and 6.6 + 37i along c."]}, "run_times": {"this_property": ["r²SCAN single point with independent-particle optics (18 atoms, 280 k-points, 140-point k-mesh for the optics, 221 bands, k·p interpolation between the k-points): 50 s on 16 vCPUs (AMD EPYC)."]}}